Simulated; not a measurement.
{"formula": "GdTa3O9", "space_group": "P2_1/m", "property": "surface energy and band edges", "of": {"face": "(1 0 -1)", "termination": "Gd, with 2 O at 0.16 Å beneath it as cut"}, "method": {"name": "r²SCAN on a slab, with HSE06 for the band edges that are marked so", "program": "dft", "known_error": "Magnets with a gap are untested, and on ten faces of other crystals ionisation energies were on average 0.8 eV too low in r²SCAN and 0.4 eV off in HSE06, and up to 1.7 and 1.1 too low."}, "notes": ["The slab was started in the crystal's magnetic order, and no other was tried at the face.", "The band edges are the crystal's own, and leave out the face's states in the gap.", "The moments are sizes, for each element's outermost atoms, however deep those lie. Each is within a sphere whose radius is about 0.4 of its atom's shortest bond, so a change in that bond at the face changes the value by that alone.", "The cut breaks 5.6 Gd–O (2.38 Å) and 5.6 Ta–O (1.95 Å) bonds per nm², for the two new faces together.", "The slab's atoms weren't shaken in DFT, so any distortion that orders the orbitals at the face may have been missed. In our tests with a U on six faces whose ions have a choice of orbitals, shaking lowered two surface energies, by 12 and 23%.", "The slab is bare and stoichiometric. A learned potential (PET-OMat, with Tb for Gd) chose its cut and starting positions, from which r²SCAN relaxed it, with its middle held. A reconstruction may have been missed.", "The values leave out spin–orbit coupling.", "The remaining notes are on the crystal's structure and ground state.", "In a wide-gap oxide of Ti, V, Nb, Ta, Mo or W, the gap in r²SCAN is typically 0 to 15% below the measured edge of absorption, by our tests.", "r²SCAN can choose the wrong magnetic order, or give one to a crystal that really has none."], "caution": "The crystal's structure or ground state is in some doubt; see the notes after the results.", "values": {"surface_energy_J_per_m2": 1.2, "ionisation_energy_eV": 6.33, "electron_affinity_eV": 2.48, "ionisation_energy_hse06_eV": 7.03, "electron_affinity_hse06_eV": 2.15, "gap_at_face_eV": 3.4, "filled_surface_states_above_valence_top_eV": 0.45, "tensile_surface_stress_averaged_over_directions_N_per_m": 1.3, "outer_atoms_move_out_from_slab_middle_A": {"Gd": -0.22}, "moment_within_spheres_of_topmost_atoms_μB": {"Gd": 6.83}, "their_moment_within_spheres_in_the_crystal_μB": {"Gd": 6.89}}, "structure": {"cell": {"a": 5.313, "b": 7.485, "c": 8.223, "beta": 92.44}, "sites": [["Gd", "2e", 0.0338, 0.25, 0.4349], ["Ta", "2a", 0, 0, 0], ["Ta", "4f", 0.4729, 0.0074, 0.6984], ["O", "2e", 0.0947, 0.25, 0.9807], ["O", "2e", 0.3422, 0.25, 0.657], ["O", "2e", 0.4295, 0.25, 0.3122], ["O", "4f", 0.1506, 0.5613, 0.7855], ["O", "4f", 0.2616, 0.5409, 0.467], ["O", "4f", 0.3226, 0.5536, 0.1204]], "relaxed_in": "r²SCAN", "starting_structure": "a calculated one from the Materials Project", "slab": {"atoms": 130, "thickness_A": 22.7, "surface_cell": {"a": 7.48, "b": 9.6, "gamma": 90.0}}}, "ground_state": {"method": "r²SCAN", "program": "dft", "energy_above_hull_meV_per_atom": 0, "magnetic_order": "antiferromagnetic", "kind_of_order_is_decided_in_this_method": false}, "notes_on_the_results": {"notes": ["Another cut of this face gives 1.19 J/m².", "The remaining notes are on the crystal's structure and ground state.", "Learned potentials relaxed some other structures of this formula and put them higher, and DFT didn't calculate them, so one may still be lower.", "The magnetic order is undecided, since the lowest states are too close to rank with confidence."]}, "run_times": {"this_property": ["The learned potential PET-OMat, first guess at the structure, which DFT may not use (26 atoms): 11 s on 4 vCPUs (AMD EPYC).", "The learned potential PET-OMat, screening and relaxations of candidate slabs, 4 runs: from 2.0 min (at most 96 atoms, 1 face) to 8.5 min (at most 200 atoms, 5 faces) on 16 vCPUs (AMD EPYC), summing to 19 min.", "r²SCAN relaxation in a fixed cell, 10 runs (spin-polarised, cell with vacuum): from 1.8 min (52 atoms, 12 k-points, 7 steps) to 11 min (156 atoms, 6 k-points, 8 steps) on 16 vCPUs (AMD EPYC), summing to 56 min.", "r²SCAN single point, 17 runs (spin-polarised): from 19 s (26 atoms, 36 k-points) to 4.4 min (156 atoms, 6 k-points, cell with vacuum) on 16 vCPUs (AMD EPYC), summing to 31 min.", "r²SCAN single point (26 atoms, 48 k-points, spin-polarised): 83 s on 4 vCPUs (AMD EPYC).", "r²SCAN single point with band energies, 5 runs (spin-polarised, cell with vacuum): from 3.1 min (78 atoms, 12 k-points, bands at 22 k-points) to 10 min (156 atoms, 6 k-points, bands at 14 k-points) on 16 vCPUs (AMD EPYC), summing to 35 min.", "r²SCAN single point with band energies, 2 runs (26 atoms, bands at 1 k-point, spin-polarised): 31 s (16 k-points) and 40 s (24 k-points) on 4 vCPUs (AMD EPYC).", "HSE06 single point with band energies (26 atoms, 16 k-points, bands at 3 k-points, spin-polarised): 84 s on 16 vCPUs (AMD EPYC).", "HSE06 single point, 4 runs (spin-polarised, cell with vacuum): from 59 min (104 atoms, 2 k-points) to 83 min (78 atoms, 4 k-points) on 32 vCPUs (AMD EPYC), summing to 4.5 h.", "HSE06 single point (52 atoms, 6 k-points, spin-polarised, cell with vacuum): 35 min on 16 vCPUs (AMD EPYC).", "Together these used 192 vCPU-hours.", "These runs were for 5 cuts of its faces together."]}}